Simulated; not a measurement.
{"fragment": "SiClI2", "formula": "SiClI2", "face": "HfSi(210)", "about": "Part of a network of reactions for the thermal atomic layer deposition of HfSi on itself. The slab was cut from the crystal at rev-vdW-DF2's lattice (a = 6.878, b = 3.778, c = 5.234 Å), and is 6.0 Å thick, with its lowest 42% of atoms held and Si outermost. In rev-vdW-DF2 it had the lowest surface energy of 39 endings of 9 low-index faces that aren't polar, each in its smallest cell, at chemical potentials midway between those of the film's equilibria with its two neighbouring solids. In rev-vdW-DF2's tests of this slab with Cl, CO and an adatom, a finer k-mesh than the energies' moved an energy of adsorption by up to 0.004 eV (0.2%), a wider cell (where the site was the same) by 0.009 eV (0.5%), and more held layers by 0.07 eV (4.1%), where the percentages are of those energies' mean size.", "method": "Plane-wave PAW DFT. rev-vdW-DF2 made the structures and vibrations, from starts that learned potentials proposed, and r²SCAN+rVV10, optB88-vdW and RPBE are single points on those structures. optB88-vdW is close kin to rev-vdW-DF2, so their agreement shows little, and RPBE has no dispersion, so it binds large fragments too weakly. A star marks what is adsorbed. Each fragment is alone in its cell on a clean face, where a film that grows is crowded and rough. Energies are electronic, with no zero-point energy unless they say so. The slab is Hf24Si24, with its lowest 20 atoms held, in a cell of 1.07 nm² by 22.5 Å, with a dipole correction. Its k-mesh is 2×2 shifted for structures and 3×3 for energies, which are extrapolated from a Gaussian smearing of 0.2 eV. Each energy had a search for lower electronic states. rev-vdW-DF2's also tested for a magnet, and the other methods have spin only where it found one. Free molecules and solids were relaxed in rev-vdW-DF2 too, in cells and meshes of their own, and each method has one cutoff for them and the slab. Atoms count as bonded within 1.22 times the sum of their covalent radii plus 0.1 Å, and hollows of different stacking aren't told apart. Wavenumbers are with the slab held still, so by the reduced mass the stretch of a bond to one of its atoms is too low, by up to about half where that atom is much the lighter.", "search": "The learned potential PET-MAD relaxed 112 starts, which were made by docking it at random sites. It then tried 64 changes to the lowest. Another learned potential relaxed 144 more starts. DFT relaxed 5 of the proposed structures.", "known_errors": ["Against 9 binding energies of H, O and small molecules on Ru, Rh and Ir, derived from measurements, the mean absolute error was 0.33 eV (29% of the mean size) in rev-vdW-DF2, 0.49 (43%) in r²SCAN+rVV10, 0.33 (29%) in optB88-vdW and 0.29 (25%) in RPBE. In rev-vdW-DF2, all of them were too strong. RPBE's error is mostly that of NH₃ and two alkanes, which it binds too weakly or not at all. In rev-vdW-DF2, 7 differences between them of over 0.2 eV (0.61 on average) were 25% off, and 100% had the right sign. So rev-vdW-DF2 missed our pass mark (0.2 eV and 25%, with differences under 50% off and 85% right in sign). Trends between faces are barely tested. No measured case had a halogen, a precursor or a large ligand, or was on Mo or a compound.", "A random 75 early fragments were searched again, about three times as hard and from another seed. In rev-vdW-DF2 that found a state over 0.1 eV lower (3% of a mean formation energy) in 6 of them, by at most 0.8 eV. The larger ones among them had had about 50 to 65 starts on PET-MAD, where later ones have 112."], "first_starts_that_became_something_else_on_PET-MAD": {"SiClI* + I*": 36, "SiCl* + 2 I*": 15, "SiI* + Cl* + I*": 14, "Cl* + 2 I* + Si*": 10, "others": 1}, "formation_energy_eV": {"reaction": "HCl(g) + SiH4(g) + 2 HI(g) → SiClI2* + 3.5 H2(g)", "rev-vdW-DF2": -4.6, "r²SCAN+rVV10": -4.61, "optB88-vdW": -4.7, "RPBE": -3.16, "range": "1.54 eV, 36% of their mean size (0.10 eV without RPBE)", "signs": "agree"}, "in_rev-vdW-DF2": {"bonded": "Si to 1 Hf; I to 1 Hf (×2)", "bonds_to_the_slab_Å": {"Si2–Hf(s)": [2.64], "I3–Hf(s)": [2.97], "I4–Hf(s)": [2.94]}, "own_bonds_Å": {"Cl1–Si2": 2.11, "Si2–I3": 2.75, "Si2–I4": 2.73}, "bader_charge_e": -0.73, "bader_charges_e": {"Cl1": -0.74, "Si2": 0.88, "I3": -0.43, "I4": -0.43}, "work_function_eV": {"clean": 4.4, "with_it": 4.82}, "d_band_centre_of_the_bonded_atoms_when_clean_eV": 1.4, "largest_move_of_a_slab_atom_Å": 0.16, "wavenumbers_cm-1": "32 36 39 67 84 87 98 99 133 192 251 469", "poses_and_their_eV_above_it_on_the_structures_mesh": [["Si to 1 Hf; I to 1 Hf (×2)", 0.0], ["Cl to 1 Hf; Si to 1 Si; I to 2 Hf; I to 1 Hf", 0.21], ["Cl to 1 Hf; Si to 1 Si; I to 1 Hf (×2)", 0.21]], "structure_Å": "Cl1 0.00 0.00 3.32; Si2 -1.21 -0.73 1.76; I3 -1.64 -3.30 2.63; I4 -3.65 0.16 2.58; Hf(s) -0.84 -0.55 -0.86; Hf(s) -1.48 -3.83 -0.29; Hf(s) -3.85 0.80 -0.28"}, "doubts": ["Some of these results are doubtful; see the notes after them."], "notes_on_the_results": {"doubts": ["In DFT 1 of its 5 starts didn't stay whole, and the lowest of those became SiClI* + I*, so this minimum may be a high and short-lived one, whose energy is no guide to how strongly the face binds it."]}, "run_times": ["a search for a fragment's poses with the learned potential PET-MAD (52 atoms): 206 s on 16 vCPUs (AMD EPYC).", "relaxations with a learned potential, and not DFT (52 atoms): 23 s on one shared H100.", "rev-vdW-DF2 relaxation of a slab, 6 runs (48 to 52 atoms): 69 to 173 s each on 16 vCPUs (AMD EPYC, Intel Xeon).", "rev-vdW-DF2 single point on a slab, with a search for lower electronic states, 3 runs (48 to 52 atoms): 25 to 248 s each on 16 vCPUs (AMD EPYC, Intel Xeon).", "r²SCAN+rVV10 single point on a slab, with a search for lower electronic states, 2 runs (48 to 52 atoms): 88 to 90 s each on 16 vCPUs (AMD EPYC).", "optB88-vdW single point on a slab, with a search for lower electronic states, 2 runs (48 to 52 atoms): 36 to 50 s each on 16 vCPUs (AMD EPYC).", "RPBE single point on a slab, with a search for lower electronic states, 2 runs (48 to 52 atoms): 24 to 70 s each on 16 vCPUs (AMD EPYC, Intel Xeon).", "rev-vdW-DF2 force constants of an adsorbate by finite differences in the DFT code (52 atoms): 367 s on 16 vCPUs (Intel Xeon)."]}